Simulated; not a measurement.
{"material": "Si₀.₁₂₅Ge₀.₈₇₅/Ge on Ge(001)", "family": "junctions of silicon, germanium and tin", "design": {"substrate": "Ge", "face": "001", "first": "Si0.125Ge0.875", "second": "Ge"}, "junction": "Si₀.₁₂₅Ge₀.₈₇₅/Ge on Ge(001)", "substrate": "Ge", "face": "001", "method": "VASP. Each layer is strained to the substrate's lattice and relaxed in r²SCAN+rVV10. Its band edges are HSE06's, plus the shift that spin–orbit coupling gives the valence edge in r²SCAN. A superlattice of the two, relaxed in r²SCAN, lines them up. An alloy's conduction edge is the centre of its lowest unfolded valley. Its valence edge comes from the centre of its cell's three top levels, split again by the standard three-band formula, with its parents' calculated splitting under this strain and the cell's own strength of spin–orbit coupling.", "check_against_measurements": {"summary": "Against 19 measured junctions on (001), the barrier for holes missed by 0.10 eV on average, which passed narrowly. Most were measured by only one laboratory each, 17 have pure silicon as one side, and only three differ in tin, by up to 10%. The four barriers for electrons all join silicon to alloys with at most 35% germanium, so those in germanium-rich or tin alloys are unchecked, as are junctions of germanium with its tin alloys, the (110) face and the gaps.", "properties": {"barrier for holes": {"bar": "met", "least_change_taken_as_resolved": "0.2 eV"}, "barrier for electrons": {"bar": "missed, with only four measured junctions against the six needed, though those were 0.05 eV off on average", "least_change_taken_as_resolved": "0.2 eV"}}}, "limits": "The atoms are at rest and the interfaces abrupt. Each layer is taken as coherent and uniform, whether or not it could be grown so. This method's gaps are mostly too small, by up to about 0.3 eV in cubic III–V compounds, 0.5 in cubic II–VI ones and 0.9 in ZnO, so it can close a narrow gap that is really open. Against the centre of the top levels in cells of 256 atoms, in r²SCAN without spin–orbit coupling, an alloy's valence edge was mostly within 0.04 eV, but up to 0.12 too low in alloys of very unlike anions, whose highest, partly localised level lay up to 0.18 above it. The small cell also mixes the valleys, so the conduction edge can lie 0.3 eV above the cell's lowest level, and is then uncertain by about 0.1.", "definition": "A barrier is the step in energy that a carrier meets in passing from the first layer into the second, as the mean of the superlattice's two interfaces. For electrons it is the second layer's conduction edge less the first's, and for holes the first layer's valence edge less the second's.", "barriers_eV": {"HSE06": {"electrons": -0.016, "holes": -0.052}, "HSE06 with spin–orbit coupling": {"electrons": -0.016, "holes": -0.08}}, "alignment_as_calculated": "of type I, with both carriers in the second layer, though its smaller barrier is near enough to zero for the method's error to change the type", "first_layer": {"material": "Si0.125Ge0.875", "cell": "one special quasirandom structure of 32 atoms", "unstrained_a_by_Vegards_law_A": 5.623, "mean_strain_in_plane_percent": 0.48, "strain_along_growth_axis_percent": -0.44, "mean_tensile_stress_in_plane_GPa": 0.8, "mean_bond_lengths_A": {"Ge–Ge": 2.449, "Si–Ge": 2.41, "Si–Si": 2.374}, "band_gap_eV": {"HSE06": 0.88, "HSE06 with spin–orbit coupling": 0.811}, "HSE06_valleys_above_conduction_edge_eV": {"L": [0.02, 0.0, 0.01, 0.01], "Δ": [0.16, 0.15, 0.05], "X": [0.3, 0.26, 0.2], "Γ": [0.28]}, "splitting_of_top_two_valence_bands_from_its_parents_under_this_strain_eV": 0.045, "small_cells_own_highest_level_above_the_valence_edge_eV": 0.003, "structure_before_relaxing": {"cell_A": [[7.99, 0.0, 0.0], [0.0, 7.99, 0.0], [0.0, 0.0, 11.195]], "symbols": ["Si", "Si", "Ge", "Ge", "Ge", "Ge", "Ge", "Ge", "Ge", "Ge", "Ge", "Ge", "Ge", "Ge", "Ge", "Ge", "Ge", "Ge", "Ge", "Si", "Ge", "Ge", "Ge", "Si", "Ge", "Ge", "Ge", "Ge", "Ge", "Ge", "Ge", "Ge"], "positions_A": [[0.0, 0.0, 0.7], [1.998, 0.0, 2.099], [1.998, 1.998, 3.499], [0.0, 1.998, 4.898], [0.0, 0.0, 6.297], [1.998, 0.0, 7.697], [1.998, 1.998, 9.096], [0.0, 1.998, 10.496], [0.0, 3.995, 0.7], [1.998, 3.995, 2.099], [1.998, 5.993, 3.499], [0.0, 5.993, 4.898], [0.0, 3.995, 6.297], [1.998, 3.995, 7.697], [1.998, 5.993, 9.096], [0.0, 5.993, 10.496], [3.995, 0.0, 0.7], [5.993, 0.0, 2.099], [5.993, 1.998, 3.499], [3.995, 1.998, 4.898], [3.995, 0.0, 6.297], [5.993, 0.0, 7.697], [5.993, 1.998, 9.096], [3.995, 1.998, 10.496], [3.995, 3.995, 0.7], [5.993, 3.995, 2.099], [5.993, 5.993, 3.499], [3.995, 5.993, 4.898], [3.995, 3.995, 6.297], [5.993, 3.995, 7.697], [5.993, 5.993, 9.096], [3.995, 5.993, 10.496]]}, "structure_after_relaxing": {"cell_A": [[7.99, 0.0, 0.0], [0.0, 7.99, 0.0], [0.0, 0.0, 11.196]], "symbols": ["Si", "Si", "Ge", "Ge", "Ge", "Ge", "Ge", "Ge", "Ge", "Ge", "Ge", "Ge", "Ge", "Ge", "Ge", "Ge", "Ge", "Ge", "Ge", "Si", "Ge", "Ge", "Ge", "Si", "Ge", "Ge", "Ge", "Ge", "Ge", "Ge", "Ge", "Ge"], "positions_A": [[0.027, 0.006, 0.728], [1.979, 0.009, 2.077], [2.021, 1.966, 3.492], [0.004, 1.994, 4.892], [-0.0, 0.005, 6.305], [2.007, 0.009, 7.698], [2.022, 1.993, 9.127], [0.005, 1.966, 10.526], [0.0, 3.99, 0.707], [2.006, 3.987, 2.099], [1.997, 6.024, 3.462], [0.004, 5.997, 4.892], [0.004, 3.99, 6.299], [2.002, 3.986, 7.704], [1.999, 5.996, 9.097], [0.006, 6.024, 10.526], [3.968, 0.027, 0.7], [6.013, 0.009, 2.076], [5.969, 1.992, 3.516], [3.99, 1.989, 4.885], [3.995, 0.028, 6.274], [5.983, 0.009, 7.698], [5.97, 1.988, 9.133], [3.992, 1.992, 10.504], [3.994, 3.968, 0.676], [5.984, 3.986, 2.1], [5.992, 5.998, 3.486], [3.99, 6.002, 4.884], [3.99, 3.968, 6.268], [5.987, 3.986, 7.704], [5.993, 6.001, 9.103], [3.992, 5.998, 10.503]]}}, "second_layer": {"material": "Ge", "cell": "four atoms", "unstrained_a_by_Vegards_law_A": 5.65, "mean_strain_in_plane_percent": 0.0, "strain_along_growth_axis_percent": 0.0, "mean_tensile_stress_in_plane_GPa": -0.0, "mean_bond_lengths_A": {"Ge–Ge": 2.447}, "band_gap_eV": {"HSE06": 0.812, "HSE06 with spin–orbit coupling": 0.716}, "HSE06_valleys_above_conduction_edge_eV": {"L": [-0.0, -0.0, 0.0, 0.0], "Γ": [0.09], "Δ": [0.24, 0.24, 0.24], "X": [0.44, 0.44, 0.44]}, "r2SCAN_splitting_of_top_two_valence_bands_eV": 0.0, "structure_before_relaxing": {"cell_A": [[3.995, 0.0, 0.0], [0.0, 3.995, 0.0], [0.0, 0.0, 5.65]], "symbols": ["Ge", "Ge", "Ge", "Ge"], "positions_A": [[0.0, 0.0, 0.706], [1.998, 0.0, 2.119], [1.998, 1.998, 3.531], [0.0, 1.998, 4.944]]}, "structure_after_relaxing": {"cell_A": [[3.995, 0.0, 0.0], [0.0, 3.995, 0.0], [0.0, 0.0, 5.65]], "symbols": ["Ge", "Ge", "Ge", "Ge"], "positions_A": [[0.0, 0.0, 0.706], [1.998, 0.0, 2.119], [1.998, 1.998, 3.531], [0.0, 1.998, 4.944]]}}, "superlattice_before_relaxing": {"cell_A": [[7.99, 0.0, 0.0], [0.0, 7.99, 0.0], [0.0, 0.0, 33.745]], "symbols": ["Si", "Si", "Ge", "Ge", "Ge", "Ge", "Ge", "Ge", "Ge", "Ge", "Ge", "Ge", "Ge", "Ge", "Ge", "Ge", "Ge", "Ge", "Ge", "Si", "Ge", "Ge", "Ge", "Si", "Ge", "Ge", "Ge", "Ge", "Ge", "Ge", "Ge", "Ge", "Si", "Si", "Ge", "Ge", "Ge", "Ge", "Ge", "Ge", "Ge", "Ge", "Ge", "Si", "Ge", "Ge", "Ge", "Ge", "Ge", "Ge", "Ge", "Ge", "Ge", "Ge", "Ge", "Ge", "Ge", "Ge", "Ge", "Ge", "Ge", "Ge", "Ge", "Ge", "Ge", "Ge", "Ge", "Ge", "Ge", "Ge", "Ge", "Ge", "Ge", "Ge", "Ge", "Ge", "Ge", "Ge", "Ge", "Ge", "Ge", "Ge", "Ge", "Ge", "Ge", "Ge", "Ge", "Ge", "Ge", "Ge", "Ge", "Ge", "Ge", "Ge", "Ge", "Ge"], "positions_A": [[0.027, 0.006, 0.728], [1.979, 0.009, 2.077], [2.021, 1.966, 3.492], [0.004, 1.994, 4.892], [7.99, 0.005, 6.305], [2.007, 0.009, 7.698], [2.022, 1.993, 9.127], [0.005, 1.966, 10.526], [0.0, 3.99, 0.707], [2.006, 3.987, 2.099], [1.997, 6.024, 3.462], [0.004, 5.997, 4.892], [0.004, 3.99, 6.299], [2.002, 3.986, 7.704], [1.999, 5.996, 9.097], [0.006, 6.024, 10.526], [3.968, 0.027, 0.7], [6.013, 0.009, 2.076], [5.969, 1.992, 3.516], [3.99, 1.989, 4.885], [3.995, 0.028, 6.274], [5.983, 0.009, 7.698], [5.97, 1.988, 9.133], [3.992, 1.992, 10.504], [3.994, 3.968, 0.676], [5.984, 3.986, 2.1], [5.992, 5.998, 3.486], [3.99, 6.002, 4.884], [3.99, 3.968, 6.268], [5.987, 3.986, 7.704], [5.993, 6.001, 9.103], [3.992, 5.998, 10.503], [0.027, 0.006, 11.924], [1.979, 0.009, 13.274], [2.021, 1.966, 14.688], [0.004, 1.994, 16.088], [0.0, 3.99, 11.903], [2.006, 3.987, 13.296], [1.997, 6.024, 14.659], [0.004, 5.997, 16.089], [3.968, 0.027, 11.897], [6.013, 0.009, 13.273], [5.969, 1.992, 14.712], [3.99, 1.989, 16.081], [3.994, 3.968, 11.873], [5.984, 3.986, 13.296], [5.992, 5.998, 14.682], [3.99, 6.002, 16.081], [7.99, 7.99, 17.501], [1.998, 7.99, 18.913], [1.998, 1.998, 20.326], [7.99, 1.998, 21.738], [7.99, 7.99, 23.151], [1.998, 7.99, 24.563], [1.998, 1.998, 25.976], [7.99, 1.998, 27.388], [7.99, 7.99, 28.801], [1.998, 7.99, 30.213], [1.998, 1.998, 31.626], [7.99, 1.998, 33.038], [7.99, 3.995, 17.501], [1.998, 3.995, 18.913], [1.998, 5.993, 20.326], [7.99, 5.993, 21.738], [7.99, 3.995, 23.151], [1.998, 3.995, 24.563], [1.998, 5.993, 25.976], [7.99, 5.993, 27.388], [7.99, 3.995, 28.801], [1.998, 3.995, 30.213], [1.998, 5.993, 31.626], [7.99, 5.993, 33.038], [3.995, 7.99, 17.501], [5.993, 7.99, 18.913], [5.993, 1.998, 20.326], [3.995, 1.998, 21.738], [3.995, 7.99, 23.151], [5.993, 7.99, 24.563], [5.993, 1.998, 25.976], [3.995, 1.998, 27.388], [3.995, 7.99, 28.801], [5.993, 7.99, 30.213], [5.993, 1.998, 31.626], [3.995, 1.998, 33.038], [3.995, 3.995, 17.501], [5.993, 3.995, 18.913], [5.993, 5.993, 20.326], [3.995, 5.993, 21.738], [3.995, 3.995, 23.151], [5.993, 3.995, 24.563], [5.993, 5.993, 25.976], [3.995, 5.993, 27.388], [3.995, 3.995, 28.801], [5.993, 3.995, 30.213], [5.993, 5.993, 31.626], [3.995, 5.993, 33.038]]}, "superlattice_after_relaxing": {"cell_A": [[7.99, 0.0, 0.0], [0.0, 7.99, 0.0], [0.0, 0.0, 33.745]], "symbols": ["Si", "Si", "Ge", "Ge", "Ge", "Ge", "Ge", "Ge", "Ge", "Ge", "Ge", "Ge", "Ge", "Ge", "Ge", "Ge", "Ge", "Ge", "Ge", "Si", "Ge", "Ge", "Ge", "Si", "Ge", "Ge", "Ge", "Ge", "Ge", "Ge", "Ge", "Ge", "Si", "Si", "Ge", "Ge", "Ge", "Ge", "Ge", "Ge", "Ge", "Ge", "Ge", "Si", "Ge", "Ge", "Ge", "Ge", "Ge", "Ge", "Ge", "Ge", "Ge", "Ge", "Ge", "Ge", "Ge", "Ge", "Ge", "Ge", "Ge", "Ge", "Ge", "Ge", "Ge", "Ge", "Ge", "Ge", "Ge", "Ge", "Ge", "Ge", "Ge", "Ge", "Ge", "Ge", "Ge", "Ge", "Ge", "Ge", "Ge", "Ge", "Ge", "Ge", "Ge", "Ge", "Ge", "Ge", "Ge", "Ge", "Ge", "Ge", "Ge", "Ge", "Ge", "Ge"], "positions_A": [[0.029, 0.007, 0.72], [1.976, 0.005, 2.078], [2.022, 1.966, 3.488], [0.005, 1.994, 4.889], [7.991, 0.009, 6.308], [2.008, 0.011, 7.699], [2.024, 1.994, 9.13], [0.005, 1.967, 10.528], [0.001, 3.988, 0.696], [2.002, 3.991, 2.098], [1.99, 6.025, 3.466], [0.005, 5.997, 4.902], [0.005, 3.988, 6.302], [2.004, 3.985, 7.705], [2.0, 5.997, 9.098], [0.006, 6.024, 10.528], [3.967, -0.001, 0.711], [6.017, 0.006, 2.075], [5.968, 1.993, 3.511], [3.991, 1.99, 4.882], [3.995, 0.029, 6.272], [5.983, 0.011, 7.699], [5.969, 1.989, 9.136], [3.992, 1.993, 10.507], [3.994, 3.996, 0.684], [5.989, 3.991, 2.098], [5.999, 5.999, 3.49], [3.99, 6.002, 4.881], [3.991, 3.968, 6.266], [5.987, 3.985, 7.705], [5.993, 6.001, 9.104], [3.992, 5.998, 10.505], [0.027, 0.006, 11.926], [1.979, 0.01, 13.274], [2.02, 1.963, 14.693], [0.006, 1.992, 16.099], [0.0, 3.99, 11.908], [2.006, 3.986, 13.301], [1.999, 6.028, 14.658], [0.005, 5.999, 16.086], [3.968, 0.029, 11.898], [6.013, 0.011, 13.276], [5.97, 1.99, 14.72], [3.988, 1.985, 16.087], [3.995, 3.967, 11.877], [5.983, 3.986, 13.303], [5.99, 6.001, 14.685], [3.988, 6.007, 16.086], [7.99, 7.988, 17.51], [2.002, 7.994, 18.912], [1.997, 1.999, 20.325], [7.988, 1.999, 21.734], [7.989, 7.987, 23.143], [1.997, 7.989, 24.561], [1.998, 1.999, 25.975], [7.989, 1.999, 27.387], [7.99, 7.989, 28.795], [1.995, 7.989, 30.208], [1.992, 1.991, 31.624], [7.997, 1.963, 33.057], [7.998, 3.997, 17.496], [2.005, 3.991, 18.904], [2.005, 5.991, 20.316], [7.988, 5.99, 21.722], [7.989, 3.997, 23.145], [1.997, 3.996, 24.56], [1.998, 5.99, 25.976], [7.989, 5.991, 27.386], [7.987, 3.995, 28.803], [1.989, 3.996, 30.221], [1.99, 5.998, 31.629], [7.997, 6.027, 33.071], [3.993, 8.02, 17.486], [5.986, 7.994, 18.91], [5.991, 2.002, 20.32], [3.995, 1.999, 21.736], [3.995, 7.99, 23.147], [5.992, 7.989, 24.561], [5.992, 1.998, 25.973], [3.996, 2.001, 27.392], [3.996, 7.989, 28.8], [5.995, 7.989, 30.21], [6.0, 1.984, 31.636], [3.99, 1.99, 33.03], [3.986, 3.967, 17.46], [5.984, 3.991, 18.89], [5.984, 5.988, 20.311], [3.995, 5.991, 21.736], [3.995, 3.995, 23.149], [5.992, 3.996, 24.56], [5.991, 5.991, 25.974], [3.996, 5.988, 27.392], [3.998, 3.996, 28.818], [6.001, 3.996, 30.235], [6.003, 6.005, 31.641], [3.991, 6.0, 33.031]]}, "run_times": ["r²SCAN+rVV10 relaxation of a strained layer in VASP, 2 runs (4 to 32 atoms): 76 to 2,855 s each on 16 vCPUs (AMD EPYC, Intel Xeon).", "r²SCAN and HSE06 levels of a strained layer in VASP, 2 runs (4 to 32 atoms): 237 to 2,875 s each on 16 vCPUs (Intel Xeon).", "r²SCAN levels of a strained layer, without and with spin–orbit coupling, in VASP, 2 runs (4 to 32 atoms): 44 to 1,205 s each on 16 vCPUs (AMD EPYC).", "r²SCAN relaxation of the superlattice in VASP (96 atoms): 877 s on 60 vCPUs (Intel Xeon)."]}